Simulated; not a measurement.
{"step": "O3* → O2* + O*", "face": "Pt(111)", "about": "Part of a network of reactions for the thermal atomic layer deposition of Pt on itself. The slab was cut from the crystal at rev-vdW-DF2's lattice (a = 3.954 Å), and is 6.8 Å thick, with its lowest 50% of atoms held. In rev-vdW-DF2's tests of this slab with Cl, CO and an adatom, a finer k-mesh than the energies' moved an energy of adsorption by up to 0.02 eV (1.5%), a wider cell (where the site was the same) by 0.03 eV (1.7%), and more held layers by 0.04 eV (2.7%), where the percentages are of those energies' mean size.", "method": "Plane-wave PAW DFT in our DFT code. rev-vdW-DF2 made the structures and vibrations, from starts that learned potentials proposed, and r²SCAN+rVV10, optB88-vdW and RPBE are single points on those structures. optB88-vdW is close kin to rev-vdW-DF2, so their agreement shows little, and RPBE has no dispersion, so it binds large fragments too weakly. A star marks what is adsorbed. Each fragment is alone in its cell on a clean face, where a film that grows is crowded and rough. Energies are electronic, with no zero-point energy unless they say so. The slab is Pt76, with its lowest 38 atoms held, in a cell of 1.29 nm² by 22.5 Å, with a dipole correction. Its k-mesh is 2×2 shifted for structures and 3×3 shifted for energies, which are extrapolated from a Gaussian smearing of 0.2 eV. Each energy had a search for lower electronic states. rev-vdW-DF2's also tested for a magnet, and the other methods have spin only where it found one. Wavenumbers are with the slab held still, so by the reduced mass the stretch of a bond to one of its atoms is too low, by up to about half where that atom is much the lighter. Reactants and products are each at their lowest found, and apart, from runs that aren't among those timed here. For a metal complex that any cycle doses, a whole silane, H2, O2, O3 and N2O, that is only among the forms in which it lands from the gas. Free molecules and solids were relaxed in rev-vdW-DF2 too, in cells and meshes of their own, and each method has one cutoff for them and the slab. Atoms count as bonded within 1.22 times the sum of their covalent radii plus 0.1 Å, and hollows of different stacking aren't told apart.", "search": "The learned potential PET-MAD began 18 scans and 40 guesses with the bonds half made, and refined the lowest, which it also tried at 24 other places. Another learned potential climbed from 32 copies of the lowest tops. DFT tried 3 of the lowest paths, and a lower one may exist. Moves between sites and conformers are taken to be faster than the step. One calculator jumped between all these structures, which is the likely cause of any warning on its trajectory's energy.", "known_errors": ["Against 15 barriers of small molecules on Ru, Rh, Ir and NiAl, derived from measurements (three are those of functionals that match molecular beams, one of them RPBE), the mean absolute error was 0.41 eV (46% of the mean size) in rev-vdW-DF2, 0.50 (55%) in r²SCAN+rVV10, 0.35 (39%) in optB88-vdW and 0.16 (18%) in RPBE. On average rev-vdW-DF2 put the 7 from the gas 0.56 eV (77%) too low, the 5 splittings on the surface 0.29 eV (31%) too low and the 3 recombinations 0.28 eV (22%) too high. In rev-vdW-DF2, 29 differences between them of over 0.2 eV (0.87 on average) were 58% off, and 86% had the right sign. So rev-vdW-DF2 missed our pass mark (0.2 eV and 25%, with differences under 50% off and 85% right in sign). RPBE met it. Trends between faces are barely tested. No measured case had a halogen, a precursor or a large ligand, or was on Mo or a silicide.", "A random 162 steps were searched again on PET-MAD alone, about three times as hard and from another seed. In rev-vdW-DF2 its top was over 0.1 eV lower (about 14% of a typical barrier) in 24, and that much higher in 11. Only 10 of the lower ones were converged saddles that lead to the products, and those were at most 0.5 eV lower.", "As a test of the program alone, VASP made r²SCAN+rVV10 single points on the same structures for 1099 steps of smaller fragments without spin. Its barriers differed from our DFT code's by a mean 0.004 eV (0.6% of their mean size), and by at most 0.03."], "outcome": "The top is a saddle that was converged on DFT's forces, with a negative curvature along its mode. DFT relaxations from its two sides gave the structures before and after it. Those could stop at 0.05 eV/Å, so either may be a shelf and no true minimum.", "top_above_the_reactants_eV": {"rev-vdW-DF2": 0.07, "r²SCAN+rVV10": 0.06, "optB88-vdW": 0.09, "RPBE": 0.12, "range": "0.06 eV, of values near zero (0.03 eV without RPBE)"}, "top_above_the_free_molecule_eV": {"rev-vdW-DF2": -1.79, "r²SCAN+rVV10": -2.21, "optB88-vdW": -1.84, "RPBE": -0.9, "range": "1.31 eV, 78% of their mean size (0.42 eV without RPBE)", "signs": "agree"}, "reaction_energy_eV": {"rev-vdW-DF2": -1.66, "r²SCAN+rVV10": -1.98, "optB88-vdW": -1.62, "RPBE": -1.3, "range": "0.68 eV, 41% of their mean size (0.36 eV without RPBE)", "signs": "agree"}, "rates": {"about": "By transition-state theory, at kT/h over the highest in free energy of the top and the two sides, with no tunnelling, diffusion or count of equivalent paths. Where two fragments meet, a constant is per site, and is to be multiplied by both coverages. The adsorbate's atoms vibrate harmonically on a rigid slab, with imaginary modes and those under 50 cm⁻¹ raised to that, which understates the entropy of what is loosely bound.", "°C": [200, 300, 400], "forward": {"rev-vdW-DF2_zero_point_change_to_the_top_eV": -0.01, "rev-vdW-DF2_prefactor_over_the_top_at_300_°C_per_s": "2.4e+12", "log10_rate_constant_per_s": {"rev-vdW-DF2": [11.7, 11.8, 11.9], "r²SCAN+rVV10": [11.8, 11.9, 12.0], "optB88-vdW": [11.5, 11.7, 11.8], "RPBE": [11.2, 11.4, 11.6], "range": [0.6, 0.5, 0.4], "range_without_RPBE": [0.3, 0.2, 0.2]}}, "backward": {"rev-vdW-DF2_zero_point_change_to_the_top_eV": -0.03, "rev-vdW-DF2_prefactor_over_the_top_at_300_°C_per_s": "1.8e+13", "log10_rate_constant_per_s": {"rev-vdW-DF2": [-5.0, -1.7, 0.5], "r²SCAN+rVV10": [-8.3, -4.5, -1.8], "optB88-vdW": [-4.6, -1.5, 0.7], "RPBE": [-1.6, 1.0, 2.9], "range": [6.7, 5.5, 4.7], "range_without_RPBE": [3.7, 3.0, 2.5]}}, "from_the_gas": {"about": "Of an ideal gas that is trapped at every collision, and then either leaves or takes this step, on 15 sites a nm².", "collisions_per_site_and_s_at_10_Pa": [12000.0, 11000.0, 9800.0], "log10_chance_per_collision": {"rev-vdW-DF2": [0.0, 0.0, 0.0], "r²SCAN+rVV10": [0.0, 0.0, 0.0], "optB88-vdW": [0.0, 0.0, 0.0], "RPBE": [0.0, 0.0, 0.0], "range": [0.0, 0.0, 0.0], "range_without_RPBE": [0.0, 0.0, 0.0]}}}, "in_rev-vdW-DF2": {"apart": {"O3*": "O to 1 Pt (×2)", "O*": "O to 3 Pt", "O2*": "O to 2 Pt; O to 1 Pt"}, "along_the_path": {"before": {"eV_against_the_top_on_the_structures_mesh": -0.07, "parting_O2–O3_Å": 1.4, "bonded": "O to 1 Pt (×2)"}, "top": {"eV_against_the_top_on_the_structures_mesh": 0.0, "parting_O2–O3_Å": 1.45, "bonded": "O to 1 Pt (×2)"}, "after": {"eV_against_the_top_on_the_structures_mesh": -1.22, "parting_O2–O3_Å": 3.87, "bonded": "O to 1 Pt (×2); O to 3 Pt"}}, "at_the_top": {"bonds_to_the_slab_Å": {"O1–Pt(s)": [2.03], "O3–Pt(s)": [2.04]}, "own_bonds_Å": {"O1–O2": 1.36, "O2–O3": 1.45}, "bader_charge_e": -0.66, "bader_charges_e": {"O1": -0.31, "O2": 0.03, "O3": -0.38}, "work_function_eV": {"clean": 5.95, "with_it": 6.13}, "d_band_centre_of_the_bonded_atoms_when_clean_eV": -2.18, "largest_move_of_a_slab_atom_Å": 0.13, "wavenumbers_cm-1": "87i 105 156 184 328 407 451 587 841", "structure_Å": "O1 0.00 0.00 2.04; O2 -0.45 1.20 2.50; O3 0.25 2.29 1.83; Pt(s) -0.30 -0.25 0.04; Pt(s) -0.62 2.75 0.04"}}, "doubts": ["Some of these results are doubtful; see the notes after them."], "notes_on_the_results": {"doubts": ["On PET-MAD the molecule broke as it landed in 68 of 112 tries, so it probably also has a faster way to split than this one."]}, "run_times": ["a search for a fragment's poses with the learned potential PET-MAD (79 atoms): 791 s on 16 vCPUs (AMD EPYC).", "a search for a step's saddles with the learned potential PET-MAD (79 atoms): 1,437 s on 16 vCPUs (Intel Xeon).", "rev-vdW-DF2 search for a saddle and its ends in our DFT code, with the learned potential PET-MAD choosing the steps (79 atoms): 1,036 s on 16 vCPUs (AMD EPYC).", "rev-vdW-DF2 relaxation of a slab in our DFT code (76 atoms): 85 s on 16 vCPUs (Intel Xeon).", "rev-vdW-DF2 single point on a slab in our DFT code, with a search for lower electronic states, 3 runs (76 to 79 atoms): 46 to 1,256 s each on 16 vCPUs (AMD EPYC, Intel Xeon).", "r²SCAN+rVV10 single point on a slab in our DFT code, with a search for lower electronic states, 2 runs (76 to 79 atoms): 208 to 209 s each on 16 vCPUs (AMD EPYC, Intel Xeon).", "optB88-vdW single point on a slab in our DFT code, with a search for lower electronic states, 2 runs (76 to 79 atoms): 71 to 105 s each on 16 vCPUs (AMD EPYC, Intel Xeon).", "RPBE single point on a slab in our DFT code, with a search for lower electronic states, 2 runs (76 to 79 atoms): 71 to 78 s each on 16 vCPUs (AMD EPYC, Intel Xeon).", "searches for saddles and their ends with a learned potential, and not DFT (79 atoms): 17 s on one shared H100.", "rev-vdW-DF2 force constants of an adsorbate by finite differences in our DFT code (79 atoms): 510 s on 16 vCPUs (AMD EPYC)."]}